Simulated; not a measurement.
{"formula": "YbP", "space_group": "Fm-3m", "property": "cell", "units": {"volume": "Å³ per atom", "a": "Å"}, "notes": ["A calculated cell leaves out zero-point and thermal expansion, unless its method names them.", "The starting structure is a calculated one from the Materials Project, with 2 atoms in the primitive cell.", "Each ground state has the lowest of a few collinear magnetic orders, which needn't be the real crystal's.", "A method without structure_from relaxed the crystal itself. Its time sums all of its runs on this crystal, with any search of magnetic orders. A method with structure_from starts from that ground state, whose runs its time leaves out, and so does one with relaxed_again_from, which then relaxes the crystal by its own method. Runs on elements and free atoms, which many crystals share, are mostly left out too. Machines differ, so like runs' times can differ severalfold. K-points are counted before symmetry."], "calculated": {"the local density approximation": [{"method": "LDA", "program": "our DFT code", "values": {"volume": 20.24, "a": 5.45}, "magnetic_order": "none", "vCPU_hours": 0.09, "longest_run": "Our DFT code, LDA single point (4 atoms, 864 k-points, spin-polarised, light settings): 21 s on 4 vCPUs (AMD EPYC)"}], "GGAs": [{"method": "AM05", "program": "VASP 6.6.1", "values": {"volume": 21.0, "a": 5.518}, "magnetic_order": "none"}, {"method": "BLYP", "program": "our DFT code", "values": {"volume": 23.55, "a": 5.732}, "magnetic_order": "none", "vCPU_hours": 0.071, "longest_run": "Our DFT code, BLYP single point (2 atoms, 11×11×11 k-mesh, spin-polarised, light settings): 10 s on 4 vCPUs (Intel Xeon)"}, {"method": "PBE", "program": "our DFT code", "values": {"volume": 22.13, "a": 5.615}, "magnetic_order": "none", "vCPU_hours": 0.078, "longest_run": "Our DFT code, PBE single point (4 atoms, 864 k-points, spin-polarised, light settings): 23 s on 4 vCPUs (AMD EPYC)"}, {"method": "PBEsol", "program": "our DFT code", "notes": ["PBEsol puts Yb's filled 4f levels too high, which narrows the gap of a compound of divalent Yb or closes it, and its volume can be 10% too small."], "values": {"volume": 20.98, "a": 5.516}, "magnetic_order": "none", "vCPU_hours": 0.11, "longest_run": "Our DFT code, PBEsol single point (4 atoms, 864 k-points, spin-polarised, light settings): 47 s on 4 vCPUs (Intel Xeon)"}, {"method": "revPBE", "program": "our DFT code", "values": {"volume": 22.75, "a": 5.667}, "magnetic_order": "none", "vCPU_hours": 0.086, "longest_run": "Our DFT code, revPBE single point (4 atoms, 864 k-points, spin-polarised, light settings): 23 s on 4 vCPUs (AMD EPYC)"}, {"method": "RPBE", "program": "our DFT code", "values": {"volume": 22.98, "a": 5.686}, "magnetic_order": "none", "vCPU_hours": 0.12, "longest_run": "Our DFT code, RPBE single point (4 atoms, 864 k-points, spin-polarised, light settings): 59 s on 4 vCPUs (Intel Xeon)"}], "GGAs with dispersion forces": [{"method": "BEEF-vdW", "program": "VASP 6.6.1", "values": {"volume": 22.79, "a": 5.671}, "magnetic_order": "none"}, {"method": "optB86b-vdW", "program": "VASP 6.6.1", "values": {"volume": 21.63, "a": 5.572}, "magnetic_order": "none"}, {"method": "optB88-vdW", "program": "VASP 6.6.1", "values": {"volume": 22.09, "a": 5.611}, "magnetic_order": "none"}, {"method": "PBE+D3", "program": "our DFT code", "values": {"volume": 21.11, "a": 5.527}, "magnetic_order": "none", "vCPU_hours": 0.097, "longest_run": "Our DFT code, PBE+D3 relaxation (2 atoms, 12×12×12 k-mesh, 5 steps): 19 s on 4 vCPUs (Intel Xeon)"}, {"method": "rev-vdW-DF2", "program": "VASP 6.6.1", "values": {"volume": 21.69, "a": 5.578}, "magnetic_order": "none"}, {"method": "revPBE+D3", "program": "our DFT code", "values": {"volume": 20.75, "a": 5.496}, "magnetic_order": "none", "vCPU_hours": 0.084, "longest_run": "Our DFT code, revPBE+D3 single point (4 atoms, 864 k-points, spin-polarised, light settings): 22 s on 4 vCPUs (AMD EPYC)"}, {"method": "rVV10", "program": "VASP 6.6.1", "values": {"volume": 22.43, "a": 5.641}, "magnetic_order": "none"}, {"method": "vdW-DF-cx", "program": "VASP 6.6.1", "values": {"volume": 21.29, "a": 5.543}, "magnetic_order": "none"}, {"method": "vdW-DF2", "program": "VASP 6.6.1", "values": {"volume": 24.11, "a": 5.778}, "magnetic_order": "none"}, {"method": "vdW-DF3-opt2", "program": "VASP 6.6.1", "values": {"volume": 21.57, "a": 5.567}, "magnetic_order": "none"}], "meta-GGAs": [{"method": "LAK", "program": "VASP 6.6.1", "values": {"volume": 22.63, "a": 5.657}, "magnetic_order": "antiferromagnetic, undecided"}, {"method": "OFR2", "program": "VASP 6.6.1", "values": {"volume": 21.42, "a": 5.555}, "magnetic_order": "none"}, {"method": "revTPSS", "program": "VASP 6.6.1", "values": {"volume": 21.44, "a": 5.556}, "magnetic_order": "antiferromagnetic, undecided"}, {"method": "r²SCAN", "program": "our DFT code", "values": {"volume": 22.02, "a": 5.606}, "magnetic_order": "ferromagnetic, undecided", "vCPU_hours": 1.9, "longest_run": "Our DFT code, r²SCAN relaxation (4 atoms, 2,916 k-points, spin-polarised, 4 steps): 2.1 min on 16 vCPUs (AMD EPYC)"}, {"method": "r²SCAN", "program": "VASP 6.6.1", "values": {"volume": 22.04, "a": 5.607}, "magnetic_order": "antiferromagnetic"}, {"method": "r²SCAN+D3", "program": "our DFT code", "values": {"volume": 21.6, "a": 5.57}, "magnetic_order": "antiferromagnetic", "vCPU_hours": 0.54, "longest_run": "Our DFT code, r²SCAN+D3 single point (4 atoms, 864 k-points, spin-polarised, light settings): 73 s on 4 vCPUs (Intel Xeon)"}, {"method": "r²SCAN+D4", "program": "our DFT code", "values": {"volume": 21.81, "a": 5.588}, "magnetic_order": "ferromagnetic, undecided", "vCPU_hours": 1.6, "longest_run": "Our DFT code, r²SCAN+D4 relaxation (4 atoms, 2,916 k-points, spin-polarised, 5 steps): 2.5 min on 16 vCPUs (AMD EPYC)"}, {"method": "r²SCAN+rVV10", "program": "our DFT code", "values": {"volume": 21.73, "a": 5.581}, "magnetic_order": "antiferromagnetic", "vCPU_hours": 0.51, "longest_run": "Our DFT code, r²SCAN+rVV10 single point (4 atoms, 864 k-points, spin-polarised, light settings): 42 s on 4 vCPUs (AMD EPYC)"}, {"method": "SCAN", "program": "VASP 6.6.1", "values": {"volume": 21.7, "a": 5.578}, "magnetic_order": "antiferromagnetic, undecided"}], "hybrid functionals": [{"method": "B3LYP", "program": "our DFT code", "values": {"volume": 22.53, "a": 5.649}, "magnetic_order": "antiferromagnetic, undecided", "vCPU_hours": 2.9, "longest_run": "Our DFT code, B3LYP relaxation (4 atoms, 256 k-points, spin-polarised, 4 steps): 4.6 min on 16 vCPUs (AMD EPYC)"}, {"method": "HSE06", "program": "our DFT code", "values": {"volume": 22.29, "a": 5.628}, "magnetic_order": "ferromagnetic, undecided", "vCPU_hours": 3.7, "longest_run": "Our DFT code, HSE06 relaxation (4 atoms, 256 k-points, spin-polarised, 5 steps): 5.2 min on 16 vCPUs (AMD EPYC)"}, {"method": "HSE06+D3", "program": "our DFT code", "values": {"volume": 20.52, "a": 5.475}, "magnetic_order": "ferromagnetic", "vCPU_hours": 7.5, "longest_run": "Our DFT code, HSE06+D3 relaxation (4 atoms, 512 k-points, spin-polarised, 5 steps): 11 min on 16 vCPUs (AMD EPYC)"}, {"method": "HSEsol", "program": "our DFT code", "values": {"volume": 21.6, "a": 5.57}, "magnetic_order": "ferromagnetic, undecided", "vCPU_hours": 6.4, "longest_run": "Our DFT code, HSEsol relaxation (4 atoms, 256 k-points, spin-polarised, 5 steps): 18 min on 16 vCPUs (Intel Xeon)"}, {"method": "PBE0", "program": "our DFT code", "values": {"volume": 22.28, "a": 5.628}, "magnetic_order": "ferromagnetic, undecided", "vCPU_hours": 4.8, "longest_run": "Our DFT code, PBE0 relaxation (4 atoms, 256 k-points, spin-polarised, 5 steps): 9.7 min on 16 vCPUs (Intel Xeon)"}]}, "without_a_value": [{"methods": ["r²SCANh in our DFT code", "r²SCAN0 in our DFT code"], "why": "It gave no result. The electrons did not reach self-consistency."}, {"methods": ["MS2 in VASP"], "why": "It gave no result. The electrons settled in another state when the bands were calculated."}]}